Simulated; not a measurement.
{"formula": "LaRhS3", "space_group": "Pnma", "property": "relaxed structure and formation energy", "method": {"name": "r²SCAN", "program": "dft", "known_error": "On compounds other than oxides and halides in our tests, it missed measured formation enthalpies by 0.06 eV per atom and volumes by 1.6% on average. Its competing phases and elements may have used any of our builds. Put on one zero, their energies agreed within 0.13 meV per atom in nine of ten, but about one magnetic run in fifty ended in another state."}, "notes": ["A learned potential took the relaxation's first steps, and DFT finished it. No distortion of lower symmetry was looked for, except any that an order of spins or orbitals brings, so the crystal may be unstable against one.", "The hull is built from a list of measured and predicted phases of these elements, in the same method. Most of those were relaxed by a learned potential and then loosely by DFT, which in a few left the potential's cell as it was.", "In our tests the cohesive energies of 22 transition metals missed by 0.4 eV per atom on average, and a compound carries its elements' errors in proportion.", "A label such as S1 counts that element's sites, in the structure's order.", "The formation energy is relative to double hcp La, fcc Rh and orthorhombic S₈.", "Our list of phases has no other structure of this formula, so none was compared."], "values": {"formation_energy_eV_per_atom": -1.563, "energy_above_hull_meV_per_atom": 8, "cohesive_energy_eV_per_atom": 5.21, "band_gap_eV": 0.86, "gap_is_direct": false, "least_direct_gap_eV": 0.93, "density_g_per_cm3": 5.73, "volume_Å3_per_atom": 19.59, "magnetic_order": "none", "dimensions_of_bonding": 3, "is_polar": false, "nearest_neighbours_Å": {"Rh–S": 2.35, "La–S": 2.97}, "neighbours": {"La": "9 S at 2.97 to 3.26 Å, 1 Rh at 3.41 Å and 2 La at 3.83 Å", "Rh": "6 S at 2.35 to 2.43 Å and 1 La at 3.41 Å [RhS₆ octahedron, angles 76 to 104°]", "S1": "3 Rh (1 at 2.35 and 2 at 2.42 Å) and 2 La at 3.11 and 3.26 Å", "S2": "1 Rh at 2.40 Å and 4 La at 2.98 Å", "S3": "2 Rh at 2.43 Å (104° apart) and 3 La (2 at 2.97 and 1 at 3.03 Å)"}, "shortest_distances_of_other_pairs_Å": {"Rh–Rh": 3.52}, "lowest_mixture_of_other_formulas": [{"formula": "La2S3", "space_group": "Pnma", "share_of_atoms": 0.5, "formation_energy_eV_per_atom": -2.517, "structure_is_from": "the Materials Project"}, {"formula": "Rh2S3", "space_group": "Pbcn", "share_of_atoms": 0.5, "formation_energy_eV_per_atom": -0.626, "structure_is_from": "the Materials Project"}], "energy_above_that_mixture_meV_per_atom": 8}, "structure": {"cell": {"a": 7.827, "b": 3.829, "c": 13.073}, "sites": [["La", "4c", 0.0987, 0.25, 0.1708], ["Rh", "4c", 0.3307, 0.25, 0.9498], ["S", "4c", -0.002, 0.25, 0.4006], ["S", "4c", 0.1849, 0.25, 0.7879], ["S", "4c", 0.3395, 0.25, 0.5013]], "relaxed_in": "r²SCAN", "before_relaxation": {"source": "a calculated one from the Alexandria database", "space_group": "Pnma", "cell": {"a": 7.834, "b": 3.85, "c": 13.01}, "sites": [["La", "4c", 0.1015, 0.25, 0.1715], ["Rh", "4c", 0.328, 0.25, 0.9497], ["S", "4c", 0.0001, 0.25, 0.4008], ["S", "4c", 0.1802, 0.25, 0.7863], ["S", "4c", 0.3433, 0.25, 0.5007]]}}, "notes_on_the_results": {"notes": ["Through its 9 S, La shares faces with 4 La and 1 Rh, edges with 2 La and 4 Rh, and corners with 4 La and 5 Rh. Through its 6 S, Rh shares a face with 1 La, edges with 4 La and 4 Rh, and corners with 5 La.", "The relaxed crystal is itself among the listed phases, one from Alexandria.", "No moments survive from a start with parallel spins.", "The band gap is indirect, from a point near k = (0.2, 0, 0.22) to a point near k = (0, 0.31, 0.43). The least direct gap lies at Γ. Here k is in the reciprocal axes of the conventional cell.", "At its size, the gap in r²SCAN is typically 20 to 40% too narrow, by our tests, and can be under half the real one."]}, "run_times": {"relaxation_and_ground_state": ["The learned potential PET-MAD, first guess at the structure, which DFT may not use (20 atoms): 18 s on 4 vCPUs (AMD EPYC).", "r²SCAN single point, 2 runs (20 atoms): 17 s (24 k-points, spin-polarised) and 33 s (120 k-points) on 4 vCPUs (AMD EPYC).", "r²SCAN single point (20 atoms, 128 k-points): 13 s on 16 vCPUs (AMD EPYC).", "r²SCAN relaxation (20 atoms, 60 k-points, 6 steps): 16 s on 16 vCPUs (AMD EPYC).", "r²SCAN single point with band energies, 2 runs (20 atoms, 60 k-points): 11 s (bands at 25 k-points) and 16 s (bands at 91 k-points) on 16 vCPUs (AMD EPYC).", "r²SCAN single point with band energies (20 atoms, 60 k-points, bands at 10 k-points): 14 s on 4 vCPUs (AMD EPYC).", "Together these used 20 vCPU-minutes."]}}